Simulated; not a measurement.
{"formula": "CaYbI4", "space_group": "C2/m", "property": "refractive index and optical absorption", "method": {"name": "r²SCAN with spin–orbit coupling, by independent particles, with the shift that would give HSE06's gap without the coupling, and without excitons, local fields or phonons", "program": "dft", "known_error": "We have no test on compounds of ytterbium, and in our tests on 54 other crystals with direct gaps over 1.2 eV, it missed the refractive index measured below the gap by 3% on average."}, "notes": ["Each transition is smeared by 0.1 eV, which limits how well an onset is placed.", "HSE06 puts ytterbium's filled 4f levels too high, so a gap that starts from them is too narrow, and far too narrow with the coupling.", "The remaining notes are on the crystal's structure and ground state.", "r²SCAN binds trivalent Yb too weakly, by about 0.6 eV for each Yb atom beyond its usual error, and divalent YbCl₂ by 0.4, in our tests against measurement.", "r²SCAN puts ytterbium's filled 4f states too high, so the real gap may be much wider than r²SCAN's.", "The ground state's two gaps alone don't show whether spin–orbit coupling has inverted the bands.", "With spin–orbit coupling a gap in r²SCAN+rVV10 is usually too narrow, unless the bands are inverted, so it needn't be nearer the real one than the gap without."], "caution": "Some of these results are doubtful; see the notes after them.", "structure": {"cell": {"a": 15.936, "b": 4.435, "c": 7.684, "beta": 118.84}, "sites": [["Ca", "2a", 0, 0, 0], ["Yb", "2d", 0, 0.5, 0.5], ["I", "4i", 0.1275, 0, 0.4624], ["I", "4i", 0.3725, 0, 0.0407]], "relaxed_in": "r²SCAN+rVV10", "starting_structure": "a calculated one from the Open Quantum Materials Database"}, "values": {"refractive_index_at_long_wavelengths": 1.92, "electronic_permittivity": 3.68, "refractive_index_at_589_nm": 2.01, "refractive_index_at_589_nm_by_polarisation": {"perpendicular to the bc plane": 1.91, "along b": 2.06, "along c": 2.06}, "birefringence_at_long_wavelengths": 0.084, "birefringence_at_589_nm": 0.15, "abbe_number": null, "onset_of_direct_absorption_at_1_per_μm_eV": 2.63, "onset_above_band_gap_eV": 0.01, "onset_of_direct_absorption_at_10_per_μm_eV": 2.8, "direct_absorption_at_589_nm_per_μm": 0, "efficiency_of_an_ideal_solar_cell_0.5_μm_thick_by_direct_absorption_percent": 10.1}, "ground_state": {"method": "r²SCAN+rVV10", "program": "dft", "energy_above_hull_meV_per_atom": 0, "magnetic_order": "none"}, "notes_on_the_results": {"notes": ["The shift to HSE06's gap, of 2.18 eV, is probably set by d or f levels. It would then be false for the other transitions, and this spectrum far from the real one.", "Every transition is moved up by 2.18 eV, which without the coupling would make the least direct gap 3.12 eV, as in HSE06. The coupling narrows r²SCAN's least direct gap by 0.49 eV, to 0.45 eV, which the shift makes 2.63 eV. It narrows r²SCAN's band gap by 0.49 eV, and the same change turns the 3.10 eV in HSE06 into 2.62 eV.", "Some polarisation reaches 1 per μm at 2.63 eV, and at 2.77 eV all of them do, a spread of 0.14 eV. The first polarisation lies along b and the last perpendicular to the bc plane, 90° apart.", "Up to 10 eV, the mean ε₂, smoothed by 0.1 eV, has peaks of 1.3 at 2.9 eV, 0.48 at 4.9 eV, 4.6 at 7.4 eV and 6.8 at 9.4 eV.", "The mean index rises by 0.1817 from 656 to 486 nm, for an Abbe number of 5.6, which doesn't count, since the crystal absorbs at or near those wavelengths.", "Sunlight (AM1.5G) offers 4.9 mA/cm² above the band gap of 2.62 eV, of which a film 500 nm thick on a mirror, with no reflection at its front, absorbs 4.7. With only the radiative loss of a perfect absorber with that gap, a film's efficiency would be 10.1%. That is as uncertain as the absorption near the edge.", "Without the coupling, by the same functional and shift, absorption would reach 1 per μm at 3.12 eV, which is 0.02 eV above its band gap of 3.10 eV; the spread between polarisations would be 0.13 eV; the index at 589 nm would be 1.95; the Abbe number would be 18.4; a film's efficiency would be 3.2%.", "Local fields would lower the index and the absorption most for light polarised perpendicular to its layers. In our tests on four layered semiconductors, that index less the one within the layers was 0.2 to 0.6 too high, so a large birefringence may be half the real one, and a small one many times too small or of the wrong sign. The shift exceeds the unshifted direct gap with the coupling, so the strength of the absorption near the edge is uncertain. r²SCAN misplaces the f levels of Yb, so the transitions from or to them are unreliable.", "HSE06's own gap with the coupling is 2.50 eV, where this spectrum takes 2.62."]}, "run_times": {"this_property": ["r²SCAN single point, 2 runs (6 atoms): 7 s (45 k-points) and 15 s (200 k-points) on 4 vCPUs (Intel Xeon).", "r²SCAN single point with band energies (6 atoms, 96 k-points, bands at 157 k-points): 6 s on 16 vCPUs (AMD EPYC).", "r²SCAN single point with band energies (6 atoms, 96 k-points, bands at 32 k-points): 26 s on 4 vCPUs (Intel Xeon).", "HSE06 single point with band energies (6 atoms, 72 k-points, bands at 5 k-points): 3.1 min on 16 vCPUs (Intel Xeon).", "r²SCAN+SOC single point with band energies (6 atoms, 60 k-points, with a search for the band edges over many further k-points): 17 s on 16 vCPUs (Intel Xeon).", "r²SCAN+SOC single point with independent-particle optics (6 atoms, 225 k-points, 1,800-point k-mesh for the optics, 102 empty bands): 61 min on 16 vCPUs (Intel Xeon).", "r²SCAN single point with independent-particle optics (6 atoms, 225 k-points, 1,800-point k-mesh for the optics, 102 bands): 55 s on 16 vCPUs (Intel Xeon).", "r²SCAN single point with independent-particle optics (6 atoms, 135 k-points, 102 bands, k·p interpolation between the k-points): 1.8 min on 4 vCPUs (Intel Xeon).", "Together these used 17 vCPU-hours."]}}